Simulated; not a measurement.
{"material": "amorphous In₄₂Sn₂₇Ge₁₈Si₁₃ oxide", "nominal_atomic_percent": {"Ge": 6.45, "In": 15.05, "O": 64.16, "Si": 4.66, "Sn": 9.68}, "how_its_cells_were_made": "The learned potential PET-MAD-S 1.6 cooled 6 melts of about 101 atoms (starting temperature 3300 to 3700 K) at 73 to 82 K/ps, with its pressure corrected to DFT's, to 45% of their starting temperature, and then to 300 K in a few ps. VASP, in r²SCAN+rVV10 without spin, then relaxed each glass's atoms and volume at 0 K. Springs kept the hot anions from pairing. So fast a quench leaves more disorder than a real glass has, and the composition may really crystallise or unmix.", "cell": "Number 3 of 6. One cell's values scatter about the glass's.", "atoms_in_the_cell": {"Ge": 7, "In": 16, "O": 66, "Si": 5, "Sn": 9}, "structure": {"method": "A learned potential's quench, last relaxed in r²SCAN+rVV10 by our DFT code.", "cubic_cell_side_angstrom": 11.052, "positions_angstrom": {"Ge": [[0.2, 4.07, 7.33], [3.46, 1.47, 2.71], [6.17, 10.31, 9.28], [7.73, 4.05, 1.04], [9.08, 0.34, 0.33], [4.39, 4.41, 1.69], [3.95, 7.3, 1.95]], "In": [[0.13, 0.08, 2.57], [8.77, 5.39, 9.2], [3.15, 5.91, 7.38], [8.58, 5.21, 5.81], [7.68, 0.68, 6.15], [8.12, 7.89, 0.15], [6.69, 7.44, 7.67], [0.85, 6.09, 4.73], [5.35, 9.18, 4.6], [3.82, 1.9, 8.76], [1.25, 4.64, 2.1], [4.15, 7.99, 9.69], [9.12, 6.32, 3.03], [7.36, 2.04, 9.36], [5.56, 5.18, 10.09], [5.87, 0.02, 1.12]], "O": [[2.22, 7.58, 4.75], [4.96, 7.54, 3.35], [7.18, 6.72, 9.8], [7.57, 10.87, 8.41], [0.45, 9.62, 4.08], [9.41, 1.09, 9.6], [10.08, 7.04, 5.23], [0.47, 11.01, 8.82], [5.54, 4.9, 2.89], [3.96, 0.47, 1.39], [2.27, 2.04, 10.18], [0.91, 10.22, 0.95], [9.17, 9.74, 10.58], [4.83, 7.11, 0.44], [5.8, 10.75, 5.85], [4.78, 2.09, 6.91], [9.88, 6.79, 10.32], [7.48, 1.08, 0.32], [7.99, 1.73, 4.44], [9.04, 10.75, 2.11], [6.41, 9.49, 10.86], [6.54, 10.0, 2.83], [3.32, 11.0, 7.79], [1.17, 7.67, 0.21], [2.95, 8.72, 1.8], [10.54, 1.27, 0.76], [7.29, 5.4, 7.54], [8.49, 8.23, 2.15], [8.27, 3.75, 10.4], [8.49, 9.57, 4.49], [8.42, 2.91, 2.12], [0.2, 8.5, 8.91], [5.65, 7.56, 5.87], [1.79, 1.21, 3.2], [1.22, 5.96, 9.34], [8.14, 5.71, 1.29], [3.28, 3.12, 2.11], [4.84, 6.35, 8.6], [6.79, 4.19, 5.21], [2.12, 1.51, 6.03], [1.47, 4.15, 4.06], [3.11, 5.76, 2.23], [9.61, 10.78, 6.64], [4.5, 5.03, 6.04], [4.5, 1.35, 4.06], [5.71, 3.43, 8.96], [9.38, 4.24, 4.12], [0.65, 3.87, 0.39], [0.96, 9.28, 6.42], [8.75, 8.44, 7.52], [0.09, 6.22, 2.75], [5.4, 0.76, 9.74], [2.77, 9.49, 10.26], [0.3, 3.34, 8.92], [3.21, 9.93, 4.92], [10.43, 1.88, 3.59], [7.63, 6.56, 4.42], [1.34, 5.2, 6.59], [7.58, 2.43, 7.32], [5.98, 3.84, 0.7], [9.87, 5.14, 7.49], [10.73, 2.89, 6.19], [5.46, 9.02, 8.39], [3.72, 4.65, 11.05], [2.84, 7.92, 8.02], [3.05, 3.98, 8.4]], "Si": [[0.35, 7.21, 9.92], [8.13, 9.63, 2.92], [1.78, 9.12, 4.96], [8.97, 2.7, 3.67], [1.92, 9.07, 0.57]], "Sn": [[9.58, 10.12, 8.59], [9.92, 8.95, 5.77], [1.88, 9.65, 8.25], [5.95, 3.71, 6.93], [1.99, 4.19, 10.04], [0.97, 2.37, 4.76], [3.91, 0.63, 5.86], [5.71, 5.89, 4.6], [0.34, 1.59, 10.0]]}}, "density": {"method": "The volume that VASP's r²SCAN+rVV10 gave after the learned potential's quench.", "known_error": "It was 4% from the measured density (root mean square) in 45 oxide glasses and dense films.", "g_per_cm3": 5.67}, "thermal_conductivity": {"method": "Calculated by the harmonic theory of Allen and Feldman, in r²SCAN+rVV10 without spin, by our plane-wave PAW DFT code. That relaxed the cell's atoms again at its volume, to 0.003 eV/Å, and found its force constants by perturbation theory, at 500 eV and Γ. They were interpolated to 4×4×4 wavevectors, with the long-ranged forces of the Born charges. A mode's diffusivity sums its couplings to the others by the heat flux, and we gave that sum's delta function a Gaussian's standard deviation of 1.1 meV, which is four spacings of the lower half of the modes. The modes have Bose–Einstein statistics, and the structure is frozen at every temperature. Anharmonicity, the long free paths of sound waves, any electrons' heat and a film's interfaces are left out.", "known_error": "It usually reads low, and it failed its check on films. For about 55 bulk oxide glasses at room temperature, it gave a median 0.8 of the measured value, and 0.65 to 1.1 for eight in ten. About a quarter of those were measured as diffusivities, which we multiplied by our own heat capacities. For 19 oxide and nitride films the median was 0.8 too, but that range was 0.5 to 1.6, and it predicted the changes between one laboratory's films no better than assuming none. In–Zn and In–Ga–Zn oxides read 0.45 to 0.75, and no oxide of Hf or Zr could be checked. Other temperatures are nearly unchecked, and the cold values can be much lower still, as Si₃N₄'s was at 100 K.", "at_300_k_w_per_m_k": 0.631, "along_x_y_and_z_at_300_k_w_per_m_k": [0.603, 0.615, 0.674], "by_temperature_w_per_m_k": {"100 K": 0.375, "150 K": 0.48, "200 K": 0.55, "250 K": 0.597, "300 K": 0.631, "400 K": 0.672, "500 K": 0.695, "600 K": 0.709}}, "dielectric_response": {"method": "Perturbation theory in r²SCAN+rVV10 by our DFT code, on a shifted 2×2×2 mesh, with the ions' part from the harmonic modes at Γ. One soft mode can dominate that part in a cell.", "known_error": "These weren't themselves checked against measurements. In 356 oxide cells both constants were a median 2% above those of a method in VASP, whose static constant erred by about 25% against measured oxides. That one was 1.6 to 1.8 times too high for five of nine films with much La or Zr, and only 0.4 to 0.6 of the four highest measured constants, those of Nb₂O₅, SrTa₂O₆, LaLuO₃ and a bismuth borate.", "electronic_dielectric_constant": 3.72, "static_dielectric_constant": 11.4, "mean_born_charges_e": {"Ge": 3.43, "In": 3.27, "O": -1.96, "Si": 3.39, "Sn": 4.0}}, "run_times": ["r²SCAN+rVV10 relaxation, perturbation theory with a field and Allen–Feldman sums in our DFT code (103 atoms): 706 s on 16 vCPUs (AMD EPYC)."]}